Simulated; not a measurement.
{"formula": "FePS", "space_group": "P2_1/c", "property": "Seebeck coefficient against doping and temperature", "of": {"carriers": "electrons"}, "method": {"name": "Boltzmann equation at a constant relaxation time, on HSE06's bands with spin–orbit coupling", "program": "The DFT code and BoltzTraP2 26.3.1", "known_error": "In our tests on 16 doped crystals with gaps under 1 eV in r²SCAN, it missed 66 measured coefficients by 20 μV/K in the median, and nine in ten by under 70. Our tests had bands that were fitted to HSE06's levels at fewer k-points."}, "notes": ["Each mass is that of one parabolic band with as many electrons and the same conductivity or Seebeck coefficient. Those are of the electrons alone, and count the undoped crystal's own among them.", "The values without an axis are for grains of all orientations side by side. In so low a symmetry the axes are the conductivity's principal ones, which are found anew at each doping and temperature.", "While one sign of carrier conducts, the coefficient depends on how the relaxation time changes with energy, and not on its length. The second set of values has scattering in proportion to the density of states, which in doped crystals missed measurements by more, nearly always falling short, and sometimes had the wrong sign.", "Doping only moves the Fermi level in the static crystal's bands, which is crude at 10²¹ per cm³. Phonon drag and polarons are left out, and whether the crystal can be so doped or so heated isn't calculated."], "caution": "Some of these results are doubtful; see the notes after them.", "structure": {"cell": {"a": 5.5, "b": 5.489, "c": 5.544, "beta": 111.11}, "sites": [["Fe", "4e", 0.2235, 0.0008, 0.2075], ["P", "4e", 0.3524, 0.6264, 0.1266], ["S", "4e", 0.1596, 0.1255, 0.8162]], "relaxed_in": "r²SCAN", "starting_structure": "a calculated one from the Materials Project"}, "values": {"net_doping_per_cm3": [1e+18, 1e+19, 1e+20, 1e+21], "seebeck_coefficient_microvolt_per_K": {"300 K": [-607, -409, -218, -73], "600 K": [-701, -503, -307, -135], "900 K": [-645, -561, -365, -183]}, "seebeck_coefficient_with_scattering_by_density_of_states_microvolt_per_K": {"300 K": [-560, -363, -175, -42], "600 K": [-647, -449, -254, -84], "900 K": [-460, -497, -304, -123]}, "seebeck_coefficient_by_axis_microvolt_per_K": {"best conducting": {"300 K": [-599, -401, -210, -67], "600 K": [-689, -491, -296, -130], "900 K": [-706, -555, -360, -186]}, "second": {"300 K": [-618, -420, -229, -79], "600 K": [-716, -518, -321, -140], "900 K": [-597, -567, -372, -177]}, "third": {"300 K": [-617, -419, -228, -82], "600 K": [-713, -515, -319, -141], "900 K": [-562, -566, -371, -184]}}, "conductivity_over_relaxation_time_1e18_per_ohm_m_s": {"300 K": [0.013, 0.13, 1.3, 12], "600 K": [0.012, 0.12, 1.2, 11], "900 K": [0.013, 0.11, 1.1, 11]}, "conductivity_over_relaxation_time_by_axis_1e18_per_ohm_m_s": {"best conducting": {"300 K": [0.023, 0.23, 2.2, 18], "600 K": [0.02, 0.2, 1.9, 17], "900 K": [0.019, 0.18, 1.7, 16]}, "second": {"300 K": [0.011, 0.11, 1.1, 11], "600 K": [0.011, 0.11, 1.1, 11], "900 K": [0.012, 0.11, 1.1, 10]}, "third": {"300 K": [0.0058, 0.058, 0.58, 6.1], "600 K": [0.0059, 0.059, 0.59, 6.0], "900 K": [0.0067, 0.058, 0.58, 5.7]}}, "undoped_seebeck_coefficient_microvolt_per_K": {"600 K": 530, "900 K": 285}, "undoped_seebeck_coefficient_with_scattering_by_density_of_states_microvolt_per_K": {"600 K": 843, "900 K": 501}, "undoped_seebeck_coefficient_by_axis_microvolt_per_K": {"best conducting": {"600 K": 732, "900 K": 427}, "second": {"600 K": -45, "900 K": -115}, "third": {"600 K": 796, "900 K": 497}}, "undoped_conductivity_over_relaxation_time_1e18_per_ohm_m_s": {"600 K": 8.1e-05, "900 K": 0.0066}, "undoped_conductivity_over_relaxation_time_by_axis_1e18_per_ohm_m_s": {"best conducting": {"600 K": 0.00011, "900 K": 0.0085}, "second": {"600 K": 6.8e-05, "900 K": 0.0059}, "third": {"600 K": 6.8e-05, "900 K": 0.0053}}, "undoped_carriers_of_each_sign_per_cm3": {"600 K": 1700000000000000.0, "900 K": 1.9e+17}, "fermi_level_above_the_conduction_band_bottom_eV": {"300 K": [-0.12, -0.06, 0.01, 0.14], "600 K": [-0.29, -0.17, -0.05, 0.12], "900 K": [-0.49, -0.31, -0.13, 0.09]}, "conductivity_mass_in_electron_masses": {"300 K": [2.1, 2.1, 2.2, 2.4], "600 K": [2.3, 2.3, 2.3, 2.5], "900 K": [2.5, 2.5, 2.5, 2.6]}, "seebeck_mass_in_electron_masses": {"300 K": [2.4, 2.4, 2.4, 2.5], "600 K": [2.5, 2.5, 2.5, 2.6], "900 K": [2.6, 2.6, 2.6, 2.8]}, "highest_power_factor_over_relaxation_time_1e10_W_per_m_K2_s": {"300 K": 7.2, "600 K": 21, "900 K": 36}, "doping_at_that_power_factor_per_cm3": {"300 K": 3e+20, "600 K": 1e+21, "900 K": 1e+21}, "seebeck_coefficient_at_that_power_factor_microvolt_per_K": {"300 K": -137, "600 K": -135, "900 K": -183}, "gap_of_these_bands_eV": 1.19}, "ground_state": {"method": "r²SCAN", "program": "dft", "energy_above_hull_meV_per_atom": 37, "magnetic_order": "none"}, "notes_on_the_results": {"notes": ["HSE06's levels were calculated at every k-point. A rough fit to them, from r²SCAN's bands, served only to choose the first of those k-points.", "The bands have a gap of 1.19 eV, against a gap of 0.66 eV in r²SCAN with spin–orbit coupling.", "Within 0.3 eV of their bottom, the conduction bands have minima at Γ (one valley).", "The sums count the calculated bands' states within 1.2 eV of the band edges, with BoltzTraP2's limit on the Fermi function's argument (fd._FD_XMAX) set to 60. For the second set, our script finds the mean squared velocity at each energy in bins of 0.005 meV, on up to eight randomly shifted k-meshes.", "BoltzTraP2 interpolated the bands from 367 k-points that symmetry leaves distinct, and misses further points near the edges by about 1 meV. As a check, the sums were repeated with those further points in the interpolation, with other random shifts. That changes the given tables of Seebeck coefficients and conductivities by 1% or less, with a coefficient's size taken as at least 86 μV/K and at most 500.", "The undoped crystal's own electrons and holes change the coefficient by 10 μV/K or more up to 10¹⁸ per cm³ at 900 K, and the second set's often at heavier doping and lower temperature too. Those values hang on the gap, and on giving electrons and holes the same relaxation time.", "The undoped values hang on the gap, and the coefficient above all on the assumption that electrons and holes have the same relaxation time. At 600 K they hold only for a perfect crystal, since a real one's defects can outnumber so few carriers. At 300 K so few carriers cross the gap that they aren't given.", "The highest power factor is sought among the dopings of 10¹⁷ to 10²¹ per cm³ that give the coefficient the carriers' own sign, and leave the Fermi level within 0.5 eV of the gap. At 600 and 900 K it is still rising at one of those limits.", "The remaining notes are on the crystal's structure and ground state.", "The crystal lies 37 meV per atom above another structure of this formula, one from our own calculations in space group P2_1/c too but with its atoms arranged differently.", "At its size, the gap in r²SCAN is typically 20 to 40% too narrow, by our tests, and can be under half the real one."]}, "run_times": {"this_property": ["r²SCAN+SOC single point with band energies, 8 runs (12 atoms, 128 k-points): from 16 s (bands at 10 k-points) to 34 s (bands at 81 k-points) on 16 vCPUs (AMD EPYC), summing to 3.6 min.", "Gaussian-process model of a hybrid's correction to the bands, 5 runs: 2 to 4 s each on 4 vCPUs (AMD EPYC), summing to 15 s.", "HSE06+SOC single point with band energies, 9 runs (12 atoms, 3×3×3 k-mesh, light settings): from 78 s (bands at 13 k-points) to 19 min (bands at 140 k-points) on 16 vCPUs, summing to 64 min.", "BoltzTraP2, band interpolation and Boltzmann transport, 2 runs (12 atoms, 11 bands): 20 s (407 irreducible k-points) and 22 s (367 irreducible k-points) on 4 vCPUs (Intel Xeon).", "BoltzTraP2, band interpolation and search for valleys (12 atoms, 11 bands, 367 irreducible k-points): 5 s on 4 vCPUs (Intel Xeon).", "Together these used 18 vCPU-hours."]}}